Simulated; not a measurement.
{"formula": "ZnSnTeO6", "space_group": "P-31c", "property": "band gap under pressure", "method": {"name": "r²SCAN, from cells of slightly less and more volume with the shape and atoms relaxed, at 0 K", "program": "dft", "known_error": "In our tests of r²SCAN on nine mostly stiff crystals without moments, the gap's dE/d ln V was on average 1.0 eV from the measured one and its dE/dP 7 meV per GPa, though a soft crystal's error per GPa can be many times that."}, "notes": ["The slopes leave out spin–orbit coupling, which can change them.", "The remaining notes are on the crystal's structure and ground state.", "The gap of an oxide of Zn, Cd, In or tetravalent Sn in r²SCAN is often half the real one."], "structure": {"cell": {"a": 5.11, "c": 8.881}, "sites": [["Zn", "2c", "1/3", "2/3", 0.25], ["Sn", "2b", 0, 0, 0], ["Te", "2d", "2/3", "1/3", 0.25], ["O", "12i", 0.0218, 0.3519, 0.6291]], "relaxed_in": "r²SCAN", "starting_structure": "a calculated one from the Alexandria database"}, "values": {"gap_slope_with_pressure_meV_per_GPa": 43.5, "gap_slope_with_log_volume_eV": -8.3, "least_direct_gap_slope_with_log_volume_eV": -8.3, "hydrostatic_bulk_modulus_GPa": 191}, "ground_state": {"method": "r²SCAN", "program": "dft", "energy_above_hull_meV_per_atom": 47, "band_gap_eV": 1.36, "band_gap_with_spin_orbit_eV": 1.36, "magnetic_order": "none"}, "notes_on_the_results": {"notes": ["With 2% less and more volume (steps of 0.02 in ln V), and the shape and atoms relaxed, the pressure changes by +3.99 and −3.64 GPa, which is a bulk modulus of 191 GPa. Each 1% of volume changes a by 0.28% and c by 0.44%.", "The r²SCAN gap changes by +167 meV when squeezed and by −165 meV when stretched, so dE/d ln V is −8.30 eV and dE/dP is 43.5 meV per GPa.", "The gap stays direct, so the least direct gap has nearly the same slope.", "The remaining notes are on the crystal's structure and ground state.", "The crystal lies 47 meV per atom above another structure of this formula, one built by analogy with a form of MnSnTeO₆, in space group P321."]}, "run_times": {"this_property": ["r²SCAN relaxation in a fixed cell, 5 runs (18 atoms, 320 k-points): from 5 s (2 steps) to 26 s (4 steps) on 16 vCPUs, summing to 65 s.", "r²SCAN single point with band energies, 3 runs (18 atoms, 48 k-points, bands at 24 k-points): 12 s each on 4 vCPUs (Intel Xeon), summing to 36 s.", "Together these used 20 vCPU-minutes."]}}